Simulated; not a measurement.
{"formula": "Pt6ZnBi", "space_group": "P4/mmm", "property": "optical response and colour of a metal", "method": {"name": "r²SCAN", "program": "dft", "known_error": "In our tests on 21 metals, its reflectance near 633 nm missed the measured one by 4 percentage points in the median, but by 19 to 28 in copper, TiN and AuAl₂, and in an earlier test by 38 in VN."}, "notes": ["The spectrum is that of independent particles, without local fields or spin–orbit coupling. The free electrons' damping isn't calculated, but taken as 0.1 eV. The transitions between bands are smeared by 0.1 eV, and their lifetimes, which would smooth peaks and dips, are left out.", "A reflectance is a flat surface's at normal incidence, and the colour is that of its mirror reflection in daylight. They and ε are means over polarisations. The film is free-standing and has that mean ε, and the sunlight is AM1.5G. The sphere is far smaller than the wavelength, and a value for a range is a mean over photon energy.", "The lowest plasmon is taken as the first energy at which ε₁ rises through zero with an ε₂ under 2, or under 5 if that zero is sharp. The strongest peak of energy loss can lie far higher. Over 8 eV ε₁ often grazes zero, so the plasmon can be many eV wide, and another zero could have counted. Its energy hasn't been tested against measurement."], "structure": {"cell": {"a": 4.007, "c": 8.044}, "sites": [["Pt", "1a", 0, 0, 0], ["Pt", "1b", 0, 0, 0.5], ["Pt", "4i", 0, 0.5, 0.2314], ["Zn", "1c", 0.5, 0.5, 0], ["Bi", "1d", 0.5, 0.5, 0.5]], "relaxed_in": "r²SCAN", "starting_structure": "a calculated one from the Alexandria database"}, "values": {"unscreened_plasma_energy_of_free_electrons_eV": 2.87, "least_unscreened_plasma_energy_over_polarisations_eV": 2.78, "polarisation_of_plasmon_and_onset": "none, as they are those of the mean ε", "lowest_plasmon_eV": 20.53, "interband_onset_eV": null, "reflectance_percent": {"450 nm": 66, "550 nm": 62, "633 nm": 63, "650 nm": 63}, "permittivity_at_633_nm": {"ε1": 5.6, "ε2": 41}, "interband_ε2": {"0.5 eV": 24, "0.75 eV": 27, "1 eV": 34, "1.25 eV": 45, "1.5 eV": 40, "2 eV": 40, "3 eV": 22, "5 eV": 6.7}, "colour_CIELAB": {"L*": 83, "a*": 1, "b*": -2, "C*": 3}, "sunlight_absorbed_by_an_opaque_piece_percent": 38, "daylight_through_a_10_nm_film_percent": 11, "width_of_hyperbolic_range_eV": 0.0, "absorption_of_a_small_sphere_in_water_um2_per_um3": {"400 to 700 nm": 8.2, "700 to 1350 nm": 2.4}, "mean_interband_ε2_from_800_to_2500_nm": 35}, "ground_state": {"method": "r²SCAN", "program": "dft", "energy_above_hull_meV_per_atom": 45, "magnetic_order": "none"}, "notes_on_the_results": {"notes": ["The free electrons' plasma energy is 2.87 eV (2.9 across c and 2.8 along c). The mean ε₁ first rises through zero at 0.40 eV, but with an ε₂ of 35 that is too damped to count as a plasmon. The lowest zero that is sharp, or has little loss, is the plasmon at 20.53 eV.", "Up to 8 eV, the mean ε₂ of the transitions between bands has a local peak of 45 at 1.3 eV. It is already over 1 at 0.3 eV, the lowest energy that is looked at, so no onset is given. A clear window, in which it stays under 1 just above the plasmon, is looked for only where the plasmon lies under 5 eV.", "At 633 nm, depending on the polarisation, it reflects 64% across c and 60% along c, a contrast of 4 points.", "The absorption of a small sphere of it in water has no strong, clear peak between 0.5 and 5 eV, but rises to 75 μm² per μm³ by 5 eV. The sphere's plasmon needs ε₁ near −3.5 and a small ε₂.", "From 2.07 eV to 2.52 eV, ε₁ is negative for one polarisation and positive for another. But to count as hyperbolic it has to be larger in size than ε₂ in both, and no such range is 0.05 eV wide. Within that stretch it comes nearest at 2.44 eV, where ε is −2.9 + 33i across c and 3.6 + 40i along c."]}, "run_times": {"this_property": ["r²SCAN single point with independent-particle optics (8 atoms, 486 k-points, 140 bands, k·p interpolation between the k-points): 1.7 min on 4 vCPUs (AMD EPYC)."]}}